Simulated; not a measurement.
{"formula": "La2RuAl3", "space_group": "R-3m", "property": "optical response and colour of a metal", "method": {"name": "r²SCAN", "program": "dft", "known_error": "In our tests on 21 metals, its reflectance near 633 nm missed the measured one by 4 percentage points in the median, but by 19 to 28 in copper, TiN and AuAl₂, and in an earlier test by 38 in VN."}, "notes": ["The spectrum is that of independent particles, without local fields or spin–orbit coupling. The free electrons' damping isn't calculated, but taken as 0.1 eV. The transitions between bands are smeared by 0.1 eV, and their lifetimes, which would smooth peaks and dips, are left out.", "A reflectance is a flat surface's at normal incidence, and the colour is that of its mirror reflection in daylight. They and ε are means over polarisations. The film is free-standing and has that mean ε, and the sunlight is AM1.5G. The sphere is far smaller than the wavelength, and a value for a range is a mean over photon energy. The dip is the lowest clear local minimum from 390 to 750 nm, and its place is only rough.", "r²SCAN misplaces the f levels of La, so the transitions from or to them are unreliable.", "The lowest plasmon is taken as the first energy at which ε₁ rises through zero with an ε₂ under 2, or under 5 if that zero is sharp. The strongest peak of energy loss can lie far higher. Over 8 eV ε₁ often grazes zero, so the plasmon can be many eV wide, and another zero could have counted. Its energy hasn't been tested against measurement."], "structure": {"cell": {"a": 5.618, "c": 13.73}, "sites": [["La", "6c", 0, 0, 0.3739], ["Ru", "3a", 0, 0, 0], ["Al", "9d", 0.5, 0, 0.5]], "relaxed_in": "r²SCAN", "starting_structure": "a calculated one from the Alexandria database"}, "values": {"unscreened_plasma_energy_of_free_electrons_eV": 3.64, "polarisation_of_plasmon_and_onset": "none, as they are those of the mean ε", "lowest_plasmon_eV": 13.43, "interband_onset_eV": null, "reflectance_percent": {"450 nm": 54, "550 nm": 58, "633 nm": 59, "650 nm": 59}, "permittivity_at_633_nm": {"ε1": -3.4, "ε2": 24}, "dip_in_reflectance": {"wavelength_nm": 440, "reflectance_percent": 53}, "interband_ε2": {"0.5 eV": 49, "0.75 eV": 50, "1 eV": 55, "1.25 eV": 37, "1.5 eV": 31, "2 eV": 24, "3 eV": 18, "5 eV": 8.1}, "plasmonic_quality_−ε1/ε2_at_633_nm": 0.14, "colour_CIELAB": {"L*": 81, "a*": 0, "b*": 4, "C*": 4}, "sunlight_absorbed_by_an_opaque_piece_percent": 38, "daylight_through_a_10_nm_film_percent": 21, "width_of_hyperbolic_range_eV": 0.0, "absorption_of_a_small_sphere_in_water_um2_per_um3": {"400 to 700 nm": 14, "700 to 1350 nm": 4.2}, "mean_interband_ε2_from_800_to_2500_nm": 44}, "ground_state": {"method": "r²SCAN", "program": "dft", "energy_above_hull_meV_per_atom": 71, "magnetic_order": "none"}, "notes_on_the_results": {"notes": ["The mean ε₁ first rises through zero at 0.62 eV, but with an ε₂ of 47 that is too damped to count as a plasmon. The lowest zero that is sharp, or has little loss, is the plasmon at 13.43 eV.", "Up to 8 eV, the mean ε₂ of the transitions between bands has local peaks of 57 at 0.9 eV and 8.8 at 5.1 eV. It is already over 1 at 0.3 eV, the lowest energy that is looked at, so no onset is given. A clear window, in which it stays under 1 just above the plasmon, is looked for only where the plasmon lies under 5 eV.", "At 633 nm, depending on the polarisation, it reflects 56% across c and 64% along c, a contrast of 7 points by the unrounded values.", "Between 0.5 and 5 eV, a small sphere of it in water absorbs with its most prominent peak at 4.76 eV, where its cross-section for each volume is 80 μm² per μm³ and ε is −2.6 + 5.6i for the polarisation that absorbs most. The sphere's plasmon needs ε₁ near −3.5 and a small ε₂.", "From 0.96 eV to 1.07 eV, ε₁ is negative for one polarisation and positive for another. But to count as hyperbolic it has to be larger in size than ε₂ in both, and no such range is 0.05 eV wide. Within that stretch it comes nearest at 1.00 eV, where ε is −3.3 + 55i across c and 3.7 + 58i along c.", "The remaining notes are on the crystal's structure and ground state.", "The crystal lies 71 meV per atom above another structure of this formula, one from Alexandria in space group P6_3/mmc."]}, "run_times": {"this_property": ["r²SCAN single point with independent-particle optics (6 atoms, 8×8×8 k-mesh, 91 bands, k·p interpolation between the k-points): 40 s on 4 vCPUs (Intel Xeon)."]}}